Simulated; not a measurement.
{"material": "NbRh on GaN(000-1)", "family": "contacts to nitride semiconductors", "design": {"semiconductor": "GaN", "face": "(000-1)", "contact": "NbRh"}, "name": "NbRh on GaN(000-1)", "semiconductor": "GaN", "semiconductor_face": "(000-1)", "contact": "NbRh", "contact_structure": "relaxed from COD 2310202", "contact_space_group": "P4/mmm", "spin": "none, so any magnetic order is left out", "terminating_element": null, "segregated_element": null, "method": "Periodic cells of alternating semiconductor and contact, each with two interfaces and its own orientation of the contact, which takes the strain. The learned potential PET-MAD chose each cell's endings and arrangement. Our DFT code then relaxed all but the semiconductor's middle in r²SCAN (PAW, 480 eV). A barrier joins r²SCAN's Fermi level to the bulk's HSE06 band edges through the electrostatic potential in that middle, with spin–orbit coupling in the valence edge. It is the named face's, and the interface energy is the mean of that face's and the opposite one's. The interface energy is against the bulk semiconductor and the strained contact, whose strain energy is the learned potential's, at the chemical potentials given, which are in the middle of any range that is left free, and against the pure element for any added atoms. That with no reservoir has each cell at the potentials that favour it least, of those that the two crystals allow. A relaxation has settled once its forces are under 0.12 eV/Å and the next step promises under 0.03 eV, or once they are under 0.35 eV/Å and two steps have gained under 0.03 eV.", "check_against_measurements": {"summary": "This method failed its comparison with measurements on such contacts. Against published electron barriers of 13 contacts on GaN and AlN, it was 1.16 eV off (root mean square), though studies of n-type and p-type layers differ by more than that among themselves. Within one study, the difference between two contacts was 1.00 eV off, which is worse than the 0.42 eV of predicting none. AlGaN₂, BN, most compounds and interface energies are unchecked. That comparison came before the search was made to favour stoichiometric faces, and a rerun of most of its cases was still worse than predicting none. The calculated gaps of GaN and AlN are 3.15 and 5.61 eV, against a measured 3.43 (Liu et al., MRS Proceedings) and 6.02 (Physical Review B 82, 075208, 2010). So these values are this method's, and aren't known to be a real contact's.", "properties": {}}, "notes": ["on this polar face the barrier is rough, as the potential's slope in the semiconductor's middle is followed in a straight line to the face", "every interface is clean and at 0 K; the search lets the outer 3 to 4 Å of each crystal mix, which for a reactive metal can take up most or all of the contact, as that may be only 11 Å thick", "the search is short and can miss the lowest arrangement, and the barriers have no image lowering or band bending", "the k-mesh is shifted to leave out the zone's centre, so states at a band's very edge aren't sampled; a negative barrier means that the Fermi level lies in the band, and its size is rough", "VASP supplied the band edges' small steps from the k-mesh to the true extrema, and the spin–orbit shift", "in choosing the cells, any more or less N than a stoichiometric face has was priced at whichever end of the semiconductor's range of chemical potentials favours it least", "the search could add or remove outer atoms, so the element that meets the contact needn't be the one that usually ends this face"], "caution": "Some of these results are doubtful; see the notes after them.", "electron_barrier_eV": 0.64, "hole_barrier_eV": 2.51, "hse06_band_gap_eV": 3.15, "interface_energy_J_per_m2": 0.8, "interface_energy_with_no_reservoir_J_per_m2": 1.38, "values_are": "means over the cells", "cells_without_a_result": 0, "barrier_standard_error_eV": 0.19, "barrier_standard_error_is": "from the 0.27 eV by which such a contact's cells usually scatter", "chemical_potentials_against_the_elements_eV": {"Ga": -0.65, "N": -0.65, "Nb": -0.45, "Rh": -0.45}, "cells": [{"contact_face": "(001)", "contact_strains_percent": [-2.1, -3.1], "area_angstrom2": 61.6, "formula": "Ga56N64Nb30Rh24", "electron_barrier_eV": 0.66, "hole_barrier_eV": 2.5, "interface_energy_J_per_m2": 0.31, "rough_electron_barrier_at_the_opposite_face_eV": 0.6, "k_mesh": [6, 2, 1], "largest_force_eV_per_angstrom": 0.034, "relaxation_settled": true, "thickest_mixed_layer_angstrom": 0.1, "contact_atoms": 54, "contact_atoms_over_3.6_angstrom_from_the_semiconductors": 28, "structure_from_the_learned_potential": {"lattice_angstrom": [[4.783, 2.761, 0.0], [-7.971, 8.284, 0.0], [-0.475, -0.773, 35.792]], "species": ["Rh", "Rh", "Rh", "Rh", "Rh", "Rh", "Rh", "Rh", "Nb", "Nb", "Nb", "Nb", "Nb", "Nb", "Nb", "N", "N", "N", "N", "N", "N", "N", "Ga", "Ga", "Ga", "Ga", "Ga", "Ga", "Ga", "N", "N", "N", "N", "N", "N", "N", "Ga", "Ga", "Ga", "Ga", "Ga", "Ga", "Ga", "N", "N", "N", "N", "N", "N", "N", "Ga", "Ga", "Ga", "Ga", "Ga", "Ga", "Ga", "N", "N", "N", "N", "N", "N", "N", "Ga", "Ga", "Ga", "Ga", "Ga", "Ga", "Ga", "N", "N", "N", "N", "N", "N", "N", "Ga", "Ga", "Ga", "Ga", "Ga", "Ga", "Ga", "N", "N", "N", "N", "N", "N", "N", "Ga", "Ga", "Ga", "Ga", "Ga", "Ga", "Ga", "N", "N", "N", "N", "N", "N", "N", "Ga", "Ga", "Ga", "Ga", "Ga", "Ga", "Ga", "N", "N", "N", "N", "N", "N", "N", "Ga", "Ga", "Ga", "Ga", "Ga", "Ga", "Ga", "N", "N", "N", "N", "N", "N", "N", "Nb", "Nb", "Nb", "Nb", "Nb", "N", "Nb", "Nb", "Rh", "Rh", "Rh", "Rh", "Rh", "Rh", "Rh", "Rh", "Nb", "Nb", "Nb", "Nb", "Nb", "Nb", "Nb", "Nb", "Rh", "Rh", "Rh", "Rh", "Rh", "Rh", "Rh", "Rh", "Nb", "Nb", "Nb", "Nb", "Nb", "Nb", "Nb", "Nb"], "cartesian_positions_angstrom": [[-5.607, 6.698, -13.162], [-1.808, 5.626, -13.144], [-0.38, 3.254, -13.094], [-3.162, 8.014, -13.131], [1.021, 0.835, -13.096], [0.557, 7.093, -13.114], [2.026, 4.681, -13.065], [3.458, 2.206, -13.068], [1.52, 2.716, -11.215], [-0.041, 5.413, -11.2], [-4.898, 8.296, -11.198], [-1.631, 8.199, -11.021], [-3.273, 5.522, -10.99], [-1.66, 2.737, -10.874], [-3.235, 10.986, -10.876], [-4.818, 6.478, -10.066], [-1.576, 6.392, -10.064], [0.011, 3.664, -10.04], [1.586, 0.935, -10.041], [-3.176, 9.149, -10.045], [-3.22, 3.708, -10.036], [3.181, 3.669, -10.013], [0.012, 3.68, -8.09], [1.602, 0.925, -8.091], [-1.586, 6.43, -8.095], [-4.789, 6.45, -8.095], [-3.19, 9.185, -8.07], [-3.201, 3.682, -8.063], [3.181, 3.672, -8.043], [-7.964, 8.274, -7.473], [-1.594, 2.764, -7.471], [-3.192, 5.528, -7.476], [-1.588, 8.273, -7.475], [-4.785, 8.281, -7.464], [-0.001, 5.516, -7.462], [1.591, 2.755, -7.453], [-4.783, 8.282, -5.496], [-3.189, 5.526, -5.502], [-1.591, 8.28, -5.502], [-1.593, 2.764, -5.497], [-0.001, 5.521, -5.495], [0.004, -0.004, -5.498], [1.593, 2.759, -5.49], [-6.377, 9.201, -4.88], [-4.784, 6.441, -4.883], [-3.187, 9.2, -4.885], [-3.19, 3.683, -4.885], [-1.595, 6.441, -4.883], [3.191, 3.681, -4.885], [-0.001, 3.68, -4.879], [-6.377, 9.204, -2.917], [-4.783, 6.443, -2.917], [-3.188, 9.204, -2.917], [-3.188, 3.682, -2.917], [-1.594, 6.443, -2.917], [3.188, 3.682, -2.917], [0.0, 3.682, -2.917], [-4.783, 8.284, -2.277], [-3.188, 5.522, -2.277], [-1.594, 8.284, -2.277], [-1.594, 2.761, -2.277], [0.0, 5.522, -2.277], [0.0, 0.0, -2.277], [1.594, 2.761, -2.277], [-4.783, 8.284, -0.32], [-3.188, 5.522, -0.32], [-1.594, 8.284, -0.32], [-1.594, 2.761, -0.32], [0.0, 5.522, -0.32], [0.0, 0.0, -0.32], [1.594, 2.761, -0.32], [-6.377, 9.204, 0.32], [-4.783, 6.443, 0.32], [-3.188, 9.204, 0.32], [-3.188, 3.682, 0.32], [-1.594, 6.443, 0.32], [3.188, 3.682, 0.32], [0.0, 3.682, 0.32], [-6.377, 9.204, 2.277], [-4.783, 6.443, 2.277], [-3.188, 9.204, 2.277], [-3.188, 3.682, 2.277], [-1.594, 6.443, 2.277], [3.188, 3.682, 2.277], [0.0, 3.682, 2.277], [-4.783, 8.284, 2.917], [-3.188, 5.522, 2.917], [-1.594, 8.284, 2.917], [-1.594, 2.761, 2.917], [0.0, 5.522, 2.917], [0.0, 0.0, 2.917], [1.594, 2.761, 2.917], [-4.782, 8.287, 4.86], [-3.192, 5.528, 4.859], [-1.596, 8.291, 4.863], [-1.591, 2.763, 4.857], [-0.0, 5.525, 4.856], [0.003, 0.0, 4.862], [1.598, 2.761, 4.86], [-6.375, 9.203, 5.521], [-4.786, 6.45, 5.522], [-3.193, 9.207, 5.526], [-3.187, 3.684, 5.5], [-1.596, 6.447, 5.503], [3.192, 3.682, 5.512], [0.004, 3.683, 5.506], [-3.188, 3.688, 7.432], [-1.601, 6.452, 7.436], [0.006, 3.684, 7.441], [3.202, 3.68, 7.448], [-6.365, 9.198, 7.461], [-4.794, 6.458, 7.466], [-3.202, 9.207, 7.47], [-0.002, 5.53, 8.076], [-3.194, 5.526, 8.086], [-1.594, 2.763, 8.084], [-1.607, 8.286, 8.106], [1.603, 2.76, 8.099], [-7.96, 8.29, 8.13], [-4.786, 8.288, 8.166], [-0.006, 5.548, 10.0], [-3.194, 5.522, 10.013], [-1.582, 2.758, 10.01], [1.619, 2.773, 10.023], [-1.626, 8.277, 10.037], [-7.941, 8.296, 10.068], [-4.779, 8.282, 10.131], [0.011, 3.699, 10.605], [-3.182, 3.678, 10.635], [-1.603, 6.427, 10.653], [3.202, 3.692, 10.669], [-4.813, 6.399, 10.684], [-3.181, 9.237, 10.739], [1.603, 0.952, 10.78], [-0.105, 3.865, 12.65], [-3.062, 3.497, 12.694], [-4.71, 5.928, 12.739], [-1.599, 6.396, 12.764], [3.242, 3.697, 12.756], [-3.36, 7.356, 12.826], [1.279, 1.494, 12.798], [-3.015, 9.278, 12.862], [-4.971, 9.755, 14.68], [0.103, 6.264, 14.806], [-7.397, 8.361, 14.767], [1.524, 3.879, 14.766], [-0.874, 2.493, 14.795], [-2.279, 4.866, 14.843], [-1.289, 8.713, 14.89], [-3.63, 7.327, 14.884], [-4.168, 5.402, 16.791], [-5.525, 7.86, 16.777], [1.053, 1.964, 16.729], [-0.368, 4.35, 16.753], [-1.791, 6.79, 16.79], [-3.156, 9.243, 16.822], [3.438, 3.337, 16.701], [-2.762, 2.967, 16.77], [0.123, 6.253, 18.74], [-1.266, 8.696, 18.756], [-7.424, 8.377, 18.746], [-0.847, 2.471, 18.729], [-2.263, 4.872, 18.736], [-3.654, 7.31, 18.759], [-5.029, 9.755, 18.747], [1.545, 3.852, 18.727], [-4.194, 5.41, 20.681], [-5.557, 7.876, 20.71], [1.056, 1.984, 20.727], [-0.34, 4.334, 20.706], [-1.77, 6.734, 20.676], [-3.151, 9.213, 20.699], [3.439, 3.362, 20.714], [-2.763, 2.99, 20.696]]}, "structure_relaxed_in_r2scan": {"lattice_angstrom": [[4.783, 2.761, 0.0], [-7.971, 8.284, 0.0], [-0.437, -0.822, 35.769]], "species": ["Rh", "Rh", "Rh", "Rh", "Rh", "Rh", "Rh", "Rh", "Nb", "Nb", "Nb", "Nb", "Nb", "Nb", "Nb", "N", "N", "N", "N", "N", "N", "N", "Ga", "Ga", "Ga", "Ga", "Ga", "Ga", "Ga", "N", "N", "N", "N", "N", "N", "N", "Ga", "Ga", "Ga", "Ga", "Ga", "Ga", "Ga", "N", "N", "N", "N", "N", "N", "N", "Ga", "Ga", "Ga", "Ga", "Ga", "Ga", "Ga", "N", "N", "N", "N", "N", "N", "N", "Ga", "Ga", "Ga", "Ga", "Ga", "Ga", "Ga", "N", "N", "N", "N", "N", "N", "N", "Ga", "Ga", "Ga", "Ga", "Ga", "Ga", "Ga", "N", "N", "N", "N", "N", "N", "N", "Ga", "Ga", "Ga", "Ga", "Ga", "Ga", "Ga", "N", "N", "N", "N", "N", "N", "N", "Ga", "Ga", "Ga", "Ga", "Ga", "Ga", "Ga", "N", "N", "N", "N", "N", "N", "N", "Ga", "Ga", "Ga", "Ga", "Ga", "Ga", "Ga", "N", "N", "N", "N", "N", "N", "N", "Nb", "Nb", "Nb", "Nb", "Nb", "N", "Nb", "Nb", "Rh", "Rh", "Rh", "Rh", "Rh", "Rh", "Rh", "Rh", "Nb", "Nb", "Nb", "Nb", "Nb", "Nb", "Nb", "Nb", "Rh", "Rh", "Rh", "Rh", "Rh", "Rh", "Rh", "Rh", "Nb", "Nb", "Nb", "Nb", "Nb", "Nb", "Nb", "Nb"], "cartesian_positions_angstrom": [[-5.67, 6.748, -13.198], [-1.856, 5.7, -13.154], [-0.433, 3.318, -13.08], [-3.258, 8.087, -13.184], [0.963, 0.895, -13.112], [0.511, 7.118, -13.131], [1.961, 4.723, -13.034], [3.375, 2.253, -13.067], [1.441, 2.692, -11.176], [-0.16, 5.398, -11.173], [-4.992, 8.226, -11.175], [-1.743, 8.138, -11.119], [-3.379, 5.46, -11.043], [-1.721, 2.706, -10.891], [-3.296, 10.936, -10.948], [-4.869, 6.476, -10.068], [-1.61, 6.368, -10.046], [-0.006, 3.649, -10.008], [1.544, 0.943, -10.029], [-3.237, 9.097, -10.069], [-3.288, 3.678, -10.047], [3.14, 3.632, -10.036], [0.012, 3.686, -8.084], [1.6, 0.929, -8.1], [-1.588, 6.438, -8.111], [-4.792, 6.454, -8.12], [-3.189, 9.184, -8.11], [-3.206, 3.688, -8.086], [3.182, 3.672, -8.074], [-7.968, 8.273, -7.474], [-1.6, 2.763, -7.468], [-3.195, 5.531, -7.472], [-1.592, 8.28, -7.471], [-4.784, 8.284, -7.46], [-0.002, 5.523, -7.448], [1.595, 2.76, -7.44], [-4.781, 8.282, -5.509], [-3.19, 5.527, -5.514], [-1.592, 8.283, -5.514], [-1.596, 2.762, -5.507], [-0.002, 5.525, -5.5], [0.003, -0.006, -5.512], [1.595, 2.759, -5.495], [-6.377, 9.2, -4.869], [-4.784, 6.442, -4.871], [-3.187, 9.202, -4.871], [-3.188, 3.685, -4.871], [-1.597, 6.444, -4.87], [3.193, 3.682, -4.871], [-0.002, 3.682, -4.868], [-6.377, 9.204, -2.917], [-4.783, 6.443, -2.917], [-3.188, 9.204, -2.917], [-3.188, 3.682, -2.917], [-1.594, 6.443, -2.917], [3.188, 3.682, -2.917], [0.0, 3.682, -2.917], [-4.783, 8.284, -2.277], [-3.188, 5.522, -2.277], [-1.594, 8.284, -2.277], [-1.594, 2.761, -2.277], [0.0, 5.522, -2.277], [0.0, 0.0, -2.277], [1.594, 2.761, -2.277], [-4.783, 8.284, -0.32], [-3.188, 5.522, -0.32], [-1.594, 8.284, -0.32], [-1.594, 2.761, -0.32], [0.0, 5.522, -0.32], [0.0, 0.0, -0.32], [1.594, 2.761, -0.32], [-6.377, 9.204, 0.32], [-4.783, 6.443, 0.32], [-3.188, 9.204, 0.32], [-3.188, 3.682, 0.32], [-1.594, 6.443, 0.32], [3.188, 3.682, 0.32], [0.0, 3.682, 0.32], [-6.377, 9.204, 2.277], [-4.783, 6.443, 2.277], [-3.188, 9.204, 2.277], [-3.188, 3.682, 2.277], [-1.594, 6.443, 2.277], [3.188, 3.682, 2.277], [0.0, 3.682, 2.277], [-4.783, 8.284, 2.917], [-3.188, 5.522, 2.917], [-1.594, 8.284, 2.917], [-1.594, 2.761, 2.917], [0.0, 5.522, 2.917], [0.0, 0.0, 2.917], [1.594, 2.761, 2.917], [-4.781, 8.282, 4.871], [-3.193, 5.528, 4.869], [-1.597, 8.289, 4.877], [-1.59, 2.76, 4.866], [-0.001, 5.524, 4.865], [0.004, -0.005, 4.874], [1.6, 2.756, 4.869], [-6.372, 9.199, 5.514], [-4.785, 6.448, 5.521], [-3.195, 9.203, 5.525], [-3.186, 3.684, 5.488], [-1.596, 6.445, 5.498], [3.193, 3.679, 5.501], [0.006, 3.681, 5.494], [-3.185, 3.687, 7.432], [-1.602, 6.451, 7.447], [0.011, 3.682, 7.441], [3.203, 3.675, 7.452], [-6.358, 9.191, 7.472], [-4.792, 6.454, 7.485], [-3.205, 9.198, 7.49], [0.001, 5.53, 8.056], [-3.19, 5.518, 8.084], [-1.589, 2.762, 8.054], [-1.605, 8.282, 8.097], [1.604, 2.757, 8.08], [-7.957, 8.288, 8.105], [-4.787, 8.279, 8.179], [0.002, 5.557, 9.997], [-3.194, 5.502, 10.035], [-1.573, 2.758, 9.997], [1.608, 2.764, 10.027], [-1.615, 8.288, 10.058], [-7.923, 8.292, 10.064], [-4.78, 8.26, 10.194], [0.004, 3.714, 10.594], [-3.169, 3.648, 10.656], [-1.6, 6.432, 10.653], [3.209, 3.683, 10.625], [-4.801, 6.36, 10.722], [-3.17, 9.246, 10.722], [1.591, 0.964, 10.81], [-0.195, 3.963, 12.638], [-2.948, 3.251, 12.718], [-4.504, 5.761, 12.829], [-1.712, 6.491, 12.748], [3.276, 3.639, 12.679], [-3.503, 7.462, 12.762], [1.227, 1.604, 12.847], [-3.106, 9.344, 12.877], [-4.985, 9.756, 14.682], [0.077, 6.246, 14.674], [-7.395, 8.37, 14.73], [1.509, 3.862, 14.717], [-0.883, 2.477, 14.758], [-2.311, 4.851, 14.705], [-1.292, 8.748, 14.726], [-3.636, 7.365, 14.837], [-4.179, 5.414, 16.711], [-5.531, 7.86, 16.722], [1.027, 2.001, 16.726], [-0.412, 4.392, 16.708], [-1.804, 6.811, 16.72], [-3.146, 9.23, 16.822], [3.441, 3.327, 16.668], [-2.785, 2.978, 16.704], [0.114, 6.264, 18.675], [-1.27, 8.697, 18.721], [-7.442, 8.388, 18.71], [-0.878, 2.483, 18.67], [-2.294, 4.881, 18.68], [-3.677, 7.31, 18.729], [-5.052, 9.761, 18.706], [1.522, 3.864, 18.668], [-4.181, 5.388, 20.648], [-5.607, 7.905, 20.666], [1.013, 2.03, 20.716], [-0.365, 4.342, 20.655], [-1.766, 6.735, 20.617], [-3.188, 9.236, 20.652], [3.416, 3.379, 20.694], [-2.757, 2.958, 20.67]]}}, {"contact_face": "(110)", "contact_strains_percent": [0.2, -5.6], "area_angstrom2": 44.0, "formula": "Ga45N46Nb21Rh21", "electron_barrier_eV": 0.62, "hole_barrier_eV": 2.53, "interface_energy_J_per_m2": 1.29, "rough_electron_barrier_at_the_opposite_face_eV": 0.75, "k_mesh": [6, 4, 1], "largest_force_eV_per_angstrom": 0.092, "relaxation_settled": true, "thickest_mixed_layer_angstrom": 2.4, "contact_atoms": 42, "contact_atoms_over_3.6_angstrom_from_the_semiconductors": 22, "structure_from_the_learned_potential": {"lattice_angstrom": [[4.783, 2.761, 0.0], [-6.377, 5.523, 0.0], [-3.273, 0.966, 38.841]], "species": ["Rh", "Nb", "Nb", "Nb", "Rh", "Rh", "Rh", "Nb", "Rh", "Ga", "Rh", "Nb", "Ga", "Ga", "Ga", "N", "Ga", "Nb", "N", "N", "N", "N", "Ga", "Ga", "Ga", "Ga", "Ga", "N", "N", "N", "N", "N", "Ga", "Ga", "Ga", "Ga", "Ga", "N", "N", "N", "N", "N", "Ga", "Ga", "Ga", "Ga", "Ga", "N", "N", "N", "N", "N", "Ga", "Ga", "Ga", "Ga", "Ga", "N", "N", "N", "N", "N", "Ga", "Ga", "Ga", "Ga", "Ga", "N", "N", "N", "N", "N", "Ga", "Ga", "Ga", "Ga", "Ga", "N", "N", "N", "N", "N", "Ga", "Ga", "Ga", "Ga", "Ga", "N", "N", "N", "N", "N", "Ga", "Ga", "Ga", "Ga", "Ga", "N", "N", "N", "N", "N", "Nb", "Nb", "Nb", "Rh", "Rh", "N", "Rh", "Rh", "Rh", "Nb", "Nb", "Nb", "Rh", "Nb", "Nb", "Nb", "Rh", "Rh", "Rh", "Nb", "Nb", "Nb", "Rh", "Rh", "Rh", "Nb", "Nb", "Nb", "Rh", "Rh", "Rh"], "cartesian_positions_angstrom": [[-2.716, 4.361, -15.378], [-0.352, 5.701, -15.287], [-1.014, 2.404, -15.27], [-4.173, 6.486, -15.252], [4.477, 2.565, -15.217], [1.5, 3.535, -15.197], [0.821, 1.605, -13.101], [-0.558, 4.045, -13.16], [-2.663, 6.047, -13.209], [-5.171, 4.6, -13.156], [-3.147, 2.959, -13.072], [3.019, 3.438, -13.08], [-1.649, 2.75, -10.857], [1.49, 2.72, -10.832], [-6.337, 5.578, -10.855], [3.159, 3.65, -10.184], [0.102, 5.515, -10.825], [-3.13, 5.531, -10.777], [-0.04, 3.678, -10.094], [-1.544, 6.465, -10.046], [-4.742, 6.418, -10.002], [-3.18, 3.713, -9.964], [-0.013, 3.677, -8.124], [-4.777, 6.439, -8.038], [-1.578, 6.446, -8.053], [-3.185, 3.678, -8.014], [3.179, 3.67, -8.157], [1.591, 2.769, -7.492], [-6.389, 5.528, -7.481], [-1.588, 2.736, -7.483], [-3.176, 5.527, -7.437], [-0.002, 5.509, -7.458], [-3.185, 5.524, -5.478], [-1.586, 2.749, -5.509], [-0.001, 5.514, -5.491], [-0.008, 0.004, -5.502], [1.595, 2.77, -5.515], [-4.788, 6.448, -4.886], [-3.183, 3.674, -4.883], [-1.59, 6.447, -4.877], [3.186, 3.677, -4.878], [-0.001, 3.675, -4.881], [-4.783, 6.443, -2.917], [-3.188, 3.682, -2.917], [-1.594, 6.443, -2.917], [3.188, 3.682, -2.917], [0.0, 3.682, -2.917], [-3.188, 5.522, -2.277], [-1.594, 2.761, -2.277], [0.0, 5.522, -2.277], [0.0, 0.0, -2.277], [1.594, 2.761, -2.277], [-3.188, 5.522, -0.32], [-1.594, 2.761, -0.32], [0.0, 5.522, -0.32], [0.0, 0.0, -0.32], [1.594, 2.761, -0.32], [-4.783, 6.443, 0.32], [-3.188, 3.682, 0.32], [-1.594, 6.443, 0.32], [3.188, 3.682, 0.32], [0.0, 3.682, 0.32], [-4.783, 6.443, 2.277], [-3.188, 3.682, 2.277], [-1.594, 6.443, 2.277], [3.188, 3.682, 2.277], [0.0, 3.682, 2.277], [-3.188, 5.522, 2.917], [-1.594, 2.761, 2.917], [0.0, 5.522, 2.917], [0.0, 0.0, 2.917], [1.594, 2.761, 2.917], [-3.189, 5.525, 4.851], [-1.593, 2.763, 4.858], [0.005, 5.521, 4.862], [-0.001, 0.01, 4.862], [1.594, 2.764, 4.86], [-4.777, 6.445, 5.518], [-3.184, 3.69, 5.514], [-1.597, 6.446, 5.495], [3.182, 3.687, 5.524], [-0.001, 3.677, 5.522], [-1.597, 6.45, 7.418], [-3.171, 3.7, 7.448], [-4.766, 6.448, 7.454], [-0.008, 3.66, 7.461], [3.162, 3.693, 7.464], [0.002, 5.53, 8.047], [-0.002, 0.006, 8.065], [-3.166, 5.537, 8.145], [1.583, 2.748, 8.147], [-1.612, 2.765, 8.15], [0.02, 5.534, 9.938], [-0.01, 0.031, 9.965], [-3.095, 5.572, 10.093], [1.57, 2.723, 10.099], [-1.637, 2.761, 10.111], [3.186, 3.647, 10.668], [-0.023, 3.735, 10.65], [-4.784, 6.367, 10.746], [-1.495, 6.506, 10.746], [-3.253, 3.708, 10.755], [-4.796, 4.62, 12.303], [3.323, 3.226, 12.714], [-0.084, 4.15, 12.672], [1.317, 1.552, 12.969], [-2.072, 6.033, 12.994], [-0.714, 2.306, 12.991], [-2.825, 3.135, 12.978], [1.7, 3.636, 14.876], [-1.397, 8.077, 14.928], [-3.685, 6.545, 15.077], [-0.723, 2.29, 15.03], [0.197, 5.966, 15.04], [-2.095, 4.482, 15.182], [-4.112, 4.856, 17.214], [-0.191, 4.168, 17.18], [3.306, 2.983, 17.164], [-1.718, 6.315, 17.19], [-2.576, 2.609, 17.141], [0.902, 1.695, 17.112], [0.311, 5.957, 19.274], [-0.862, 2.146, 19.216], [-3.634, 6.636, 19.28], [-2.047, 4.463, 19.303], [1.527, 3.526, 19.294], [-6.058, 5.37, 19.316], [-0.173, 4.199, 21.408], [3.144, 2.796, 21.417], [-4.011, 4.942, 21.38], [-2.46, 2.604, 21.43], [0.677, 1.706, 21.438], [-1.623, 6.288, 21.425]]}, "structure_relaxed_in_r2scan": {"lattice_angstrom": [[4.783, 2.761, 0.0], [-6.377, 5.523, 0.0], [-3.313, 0.962, 38.727]], "species": ["Rh", "Nb", "Nb", "Nb", "Rh", "Rh", "Rh", "Nb", "Rh", "Ga", "Rh", "Nb", "Ga", "Ga", "Ga", "N", "Ga", "Nb", "N", "N", "N", "N", "Ga", "Ga", "Ga", "Ga", "Ga", "N", "N", "N", "N", "N", "Ga", "Ga", "Ga", "Ga", "Ga", "N", "N", "N", "N", "N", "Ga", "Ga", "Ga", "Ga", "Ga", "N", "N", "N", "N", "N", "Ga", "Ga", "Ga", "Ga", "Ga", "N", "N", "N", "N", "N", "Ga", "Ga", "Ga", "Ga", "Ga", "N", "N", "N", "N", "N", "Ga", "Ga", "Ga", "Ga", "Ga", "N", "N", "N", "N", "N", "Ga", "Ga", "Ga", "Ga", "Ga", "N", "N", "N", "N", "N", "Ga", "Ga", "Ga", "Ga", "Ga", "N", "N", "N", "N", "N", "Nb", "Nb", "Nb", "Rh", "Rh", "N", "Rh", "Rh", "Rh", "Nb", "Nb", "Nb", "Rh", "Nb", "Nb", "Nb", "Rh", "Rh", "Rh", "Nb", "Nb", "Nb", "Rh", "Rh", "Rh", "Nb", "Nb", "Nb", "Rh", "Rh", "Rh"], "cartesian_positions_angstrom": [[-2.614, 4.337, -15.338], [-0.243, 5.702, -15.265], [-0.947, 2.353, -15.208], [-4.073, 6.401, -15.237], [4.568, 2.527, -15.166], [1.559, 3.443, -15.179], [0.852, 1.583, -13.093], [-0.482, 4.019, -13.165], [-2.652, 6.016, -13.116], [-5.09, 4.56, -13.111], [-3.05, 2.848, -13.097], [3.088, 3.356, -13.073], [-1.662, 2.737, -10.883], [1.48, 2.735, -10.858], [-6.327, 5.598, -10.877], [3.152, 3.652, -10.149], [0.121, 5.53, -10.876], [-3.102, 5.591, -10.756], [-0.054, 3.689, -10.099], [-1.523, 6.485, -10.015], [-4.749, 6.443, -9.992], [-3.174, 3.734, -9.983], [-0.024, 3.687, -8.152], [-4.786, 6.452, -8.055], [-1.58, 6.456, -8.063], [-3.19, 3.688, -8.052], [3.172, 3.676, -8.175], [1.581, 2.781, -7.479], [-6.394, 5.538, -7.464], [-1.595, 2.746, -7.476], [-3.183, 5.535, -7.426], [-0.002, 5.517, -7.451], [-3.19, 5.527, -5.486], [-1.592, 2.755, -5.521], [-0.002, 5.518, -5.502], [-0.011, 0.009, -5.508], [1.589, 2.774, -5.522], [-4.79, 6.452, -4.871], [-3.187, 3.679, -4.869], [-1.592, 6.451, -4.864], [3.181, 3.683, -4.867], [-0.006, 3.68, -4.868], [-4.783, 6.443, -2.917], [-3.188, 3.682, -2.917], [-1.594, 6.443, -2.917], [3.188, 3.682, -2.917], [0.0, 3.682, -2.917], [-3.188, 5.522, -2.277], [-1.594, 2.761, -2.277], [0.0, 5.522, -2.277], [0.0, 0.0, -2.277], [1.594, 2.761, -2.277], [-3.188, 5.522, -0.32], [-1.594, 2.761, -0.32], [0.0, 5.522, -0.32], [0.0, 0.0, -0.32], [1.594, 2.761, -0.32], [-4.783, 6.443, 0.32], [-3.188, 3.682, 0.32], [-1.594, 6.443, 0.32], [3.188, 3.682, 0.32], [0.0, 3.682, 0.32], [-4.783, 6.443, 2.277], [-3.188, 3.682, 2.277], [-1.594, 6.443, 2.277], [3.188, 3.682, 2.277], [0.0, 3.682, 2.277], [-3.188, 5.522, 2.917], [-1.594, 2.761, 2.917], [0.0, 5.522, 2.917], [0.0, 0.0, 2.917], [1.594, 2.761, 2.917], [-3.194, 5.525, 4.863], [-1.599, 2.763, 4.87], [-0.0, 5.521, 4.875], [-0.007, 0.01, 4.874], [1.59, 2.763, 4.871], [-4.782, 6.446, 5.511], [-3.189, 3.689, 5.508], [-1.601, 6.447, 5.486], [3.176, 3.687, 5.518], [-0.006, 3.677, 5.513], [-1.604, 6.451, 7.427], [-3.181, 3.697, 7.464], [-4.777, 6.456, 7.467], [-0.016, 3.662, 7.473], [3.152, 3.694, 7.481], [-0.009, 5.53, 8.031], [-0.008, 0.008, 8.048], [-3.179, 5.539, 8.118], [1.572, 2.754, 8.142], [-1.615, 2.765, 8.141], [0.005, 5.514, 9.952], [-0.024, 0.024, 9.971], [-3.108, 5.574, 10.09], [1.541, 2.734, 10.141], [-1.639, 2.768, 10.137], [3.174, 3.641, 10.671], [-0.042, 3.745, 10.681], [-4.796, 6.368, 10.732], [-1.509, 6.506, 10.716], [-3.267, 3.713, 10.71], [-4.796, 4.605, 12.302], [3.316, 3.237, 12.748], [-0.098, 4.142, 12.805], [1.323, 1.536, 12.942], [-2.108, 6.088, 12.979], [-0.699, 2.279, 12.929], [-2.822, 3.178, 12.94], [1.756, 3.556, 14.893], [-1.336, 8.095, 14.932], [-3.666, 6.533, 15.088], [-0.696, 2.281, 15.004], [0.24, 5.98, 14.981], [-2.02, 4.49, 15.138], [-4.067, 4.823, 17.184], [-0.135, 4.169, 17.122], [3.337, 2.939, 17.162], [-1.668, 6.29, 17.171], [-2.525, 2.595, 17.084], [0.915, 1.698, 17.103], [0.368, 5.96, 19.237], [-0.875, 2.053, 19.185], [-3.563, 6.651, 19.278], [-1.993, 4.418, 19.231], [1.51, 3.511, 19.229], [-5.97, 5.348, 19.264], [-0.176, 4.155, 21.341], [3.206, 2.796, 21.351], [-3.952, 4.914, 21.344], [-2.492, 2.548, 21.374], [0.759, 1.688, 21.37], [-1.57, 6.265, 21.353]]}}], "notes_on_the_results": {"notes": ["in cell 1 the two interfaces together hold much more N than the semiconductor's formula gives, as the search could add and remove atoms; a real contact with less N to draw on could have another barrier", "in 1 of its 2 cells the two crystals have mixed, so the interface isn't abrupt: the barrier there is that of the mixed layer found, and not of the contact's own crystal and face, and the interface energy includes the heat of that reaction, as far as this thin cell and short search let it go", "the search could add or remove atoms at the chemical potentials given, as if from a reservoir, and the interface energy includes what that gained; had the two crystals been their only source, with pure elements left over, the same cells would give 1.38 J/m², or less if those elements reacted in turn"]}, "run_times": ["structure search with the learned potential PET-MAD, 6 runs (76 to 174 atoms): 561 to 1,026 s each on 16 vCPUs (AMD EPYC, Intel Xeon).", "r²SCAN relaxation in our DFT code, 2 runs (133 to 174 atoms): 495 to 1,201 s each on 16 vCPUs (AMD EPYC).", "r²SCAN single point in our DFT code (174 atoms): 1,438 s on 16 vCPUs (AMD EPYC).", "r²SCAN single point in our DFT code (133 atoms): 245 s on 16 vCPUs (AMD EPYC)."]}